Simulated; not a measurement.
{"material": "BaHf₀.₂₅Ti₀.₇₅O₃/PbHf₀.₂₅Ti₀.₇₅O₃ on PbHf₀.₂₅Ti₀.₇₅O₃(001)", "family": "junctions of perovskite oxides", "design": {"substrate": "PbHf0.25Ti0.75O3", "face": "001", "first": "BaHf0.25Ti0.75O3", "second": "PbHf0.25Ti0.75O3"}, "junction": "BaHf₀.₂₅Ti₀.₇₅O₃/PbHf₀.₂₅Ti₀.₇₅O₃ on PbHf₀.₂₅Ti₀.₇₅O₃(001)", "structure": "perovskite", "substrate": "PbHf₀.₂₅Ti₀.₇₅O₃", "face": "(001)", "method": {"program": "dft", "version": "0.2.0 for most permittivities and relaxations of superlattices", "settings": "PAW at 520 eV. Each layer is relaxed in r²SCAN as a strained bulk crystal. Its band edges are those of a dielectric-dependent hybrid, which is PBE0 with its share of exact exchange set once to the inverse of the layer's electronic permittivity in r²SCAN. r²SCAN adds the shifts from a finer k-mesh and from spin–orbit coupling. The potentials at the atoms of an r²SCAN superlattice line up the two layers, whose middles are held while the interfaces relax, and the barriers are the mean of its two interfaces'."}, "check_against_measurements": {"summary": "The barrier for holes was compared with five measured junctions (Schafranek et al., 2011; Treske et al., 2015; Baniecki et al., 2017; Kim et al., 2019; Hoffmann et al., 2026), which are too few for a verdict. Two of the five are photoemission values that their authors think 0.3 and 0.4 eV too small, and two more junctions were left out since laboratories disagree. Its mean error was 0.58 eV in a value, more than the measured values' mean size of 0.34 eV, and 0.43 eV in a change between two junctions, which beats predicting no change (0.73 eV) only through one of the five. Two barriers calculated as 1.1 eV were measured as 0.16 and 0.30 eV, and one calculated as −0.54 eV as 0.15 eV. HSE06, which hadn't been chosen beforehand, did better on the same five, with 0.37 eV in a value and 0.16 eV in a change. The barrier for electrons did worse than predicting no change, with a mean error of 1.2 eV on six junctions, whose values were derived from valence offsets and gaps, or from tunnelling fits that their authors call underestimates (Kim et al., 2017 and 2019; Cho et al., 2021). Alloys and the gaps are unchecked.", "properties": {"barrier for holes": {"bar": "missed, with too few cases, an error in a change of 0.43 eV, against a bar of 0.35 and 0.73 for predicting no change, and an error in a value of 0.58 eV, against a bar of 0.17", "least_change_taken_as_resolved": "0.75 eV"}}, "failed": {"barrier for electrons": "an error in a change of 0.83 eV, against a bar of 0.13 and 0.27 for predicting no change"}}, "warnings": "An alloy is one small ordered cell, the interfaces are undoped, and the atoms don't vibrate. Whether a layer could be grown, or would relax its strain, separate or take another structure, is untested. Each bulk layer keeps a centre of inversion, so a ferroelectric is calculated unpolarised. The superlattice's free planes can polarise. In five junctions with a titanate, barring their moves in the plane changed the r²SCAN line-up by up to 0.05 eV. Relaxed in the DFT code's r²SCAN, eleven alloys' lattice constants lay from 0.1% below to 0.8% above the interpolated ones, so an alloy's strains can be out by that much. Two B cations in equal amounts are in rock-salt order, whose gap may be far from a random alloy's. The layers share an AO plane at one interface and a BO₂ plane at the other, and the barriers are the mean of the two. Those planes leave no charge even where the cations' valences differ, so any electron gas is left out.", "definitions": "The barrier for electrons is the second layer's conduction edge less the first's, and that for holes is the first's valence edge less the second's. Of the four methods, the last is the result, and the only one that the check against measurements speaks of. The substrate only sets the lattice in the plane. Strain is positive under tension, against a lattice that in an alloy is interpolated linearly between calculated ones.", "barriers_from_the_first_layer_into_the_second_eV": {"r²SCAN": {"electrons": 0.119, "holes": -0.571}, "HSE06": {"electrons": 0.189, "holes": -0.886}, "dielectric-dependent hybrid": {"electrons": 0.043, "holes": -0.982}, "that hybrid with spin–orbit coupling": {"electrons": 0.014, "holes": -0.975}}, "calculated_alignment": "between straddling and staggered, as one barrier is under 0.1 eV", "layers": [{"material": "BaHf₀.₂₅Ti₀.₇₅O₃", "is_an_ordered_model_of_an_alloy": true, "strains_along_the_cell_vectors_in_the_plane_percent": [-1.51, -1.51], "principal_strains_in_the_plane_percent": [-1.51, -1.51], "strain_along_the_growth_percent": 1.08, "mean_bonds_A": {"Hf–O": 2.067, "Ti–O": 1.987}, "mean_B_O_B_angles_degrees": {"in the plane": 180.0, "across the plane": 180.0}, "electronic_permittivity_r2scan": 5.49, "share_of_exact_exchange": 0.182, "orbitals_of_the_edges_r2scan": {"valence": {"O 2p": 1.0}, "conduction": {"Ti 3d": 0.998}}, "gap_eV": {"r²SCAN": 2.274, "HSE06": 3.346, "dielectric-dependent hybrid": 3.471, "that hybrid with spin–orbit coupling": 3.47}, "structure_before_relaxing_A": {"symbols": ["O", "O", "O", "O", "O", "O", "O", "O", "O", "O", "O", "O", "Hf", "Ti", "Ti", "Ti", "Ba", "Ba", "Ba", "Ba"], "cell": [[5.627, 0.0, 0.0], [0.0, 5.627, 0.0], [0.0, 0.0, 8.153869]], "positions": [[1.266075, 1.547425, -0.203832], [4.079575, 1.266075, 0.203832], [1.547425, 4.360925, -0.203832], [4.360925, 4.079575, 0.203832], [0.281371, 0.0, 2.038467], [2.532129, 2.8135, 2.038467], [1.266075, 1.547425, 4.280766], [4.079575, 1.266075, 3.873103], [1.547425, 4.360925, 4.280766], [4.360925, 4.079575, 3.873103], [-0.281371, 0.0, 6.115402], [3.094871, 2.8135, 6.115402], [0.0, 0.0, 0.0], [2.8135, 2.8135, 0.0], [0.0, 0.0, 4.076935], [2.8135, 2.8135, 4.076935], [2.8135, 0.0, 2.038467], [0.0, 2.8135, 2.038467], [2.8135, 0.0, 6.115402], [0.0, 2.8135, 6.115402]]}, "structure_after_relaxing_A": {"symbols": ["O", "O", "O", "O", "O", "O", "O", "O", "O", "O", "O", "O", "Hf", "Ti", "Ti", "Ti", "Ba", "Ba", "Ba", "Ba"], "cell": [[5.627, 0.0, 0.0], [0.0, 5.627, 0.0], [-6e-06, 1.1e-05, 8.167398]], "positions": [[1.449117, 1.449102, 8.167395], [4.177911, 1.449125, -4e-06], [1.449083, 4.177886, 8.167402], [4.177877, 4.177909, 3e-06], [0.0, 4e-06, 2.103672], [2.813499, 2.813499, 2.07571], [1.40577, 1.405807, 4.0837], [4.221194, 1.405776, 4.083703], [1.405801, 4.221235, 4.083695], [4.221224, 4.221204, 4.083698], [5.626994, 7e-06, 6.063726], [2.813495, 2.813512, 6.091688], [-0.0, 0.0, -0.0], [2.8135, 2.8135, -0.0], [-3e-06, 6e-06, 4.083699], [2.813497, 2.813506, 4.083699], [2.813502, -3e-06, 2.083367], [-3e-06, 2.813497, 2.08337], [2.813493, 1.4e-05, 6.084031], [-2e-06, 2.813514, 6.084028]]}}, {"material": "PbHf₀.₂₅Ti₀.₇₅O₃", "is_an_ordered_model_of_an_alloy": true, "strains_along_the_cell_vectors_in_the_plane_percent": [0.0, 0.0], "principal_strains_in_the_plane_percent": [0.0, 0.0], "strain_along_the_growth_percent": 0.31, "mean_bonds_A": {"Hf–O": 2.07, "Ti–O": 1.979}, "mean_B_O_B_angles_degrees": {"in the plane": 168.1, "across the plane": 171.5}, "electronic_permittivity_r2scan": 7.09, "share_of_exact_exchange": 0.141, "orbitals_of_the_edges_r2scan": {"valence": {"O 2p": 0.747, "Pb 6s": 0.249}, "conduction": {"Ti 3d": 0.998}}, "gap_eV": {"r²SCAN": 1.822, "HSE06": 2.649, "dielectric-dependent hybrid": 2.532, "that hybrid with spin–orbit coupling": 2.509}, "structure_before_relaxing_A": {"symbols": ["O", "O", "O", "O", "O", "O", "O", "O", "O", "O", "O", "O", "Hf", "Ti", "Ti", "Ti", "Pb", "Pb", "Pb", "Pb"], "cell": [[5.627, 0.0, 0.0], [0.0, 5.627, 0.0], [0.0, 0.0, 7.957]], "positions": [[1.266075, 1.547425, -0.198944], [4.079575, 1.266075, 0.198944], [1.547425, 4.360925, -0.198944], [4.360925, 4.079575, 0.198944], [0.281322, 0.0, 1.98925], [2.532178, 2.8135, 1.98925], [1.266075, 1.547425, 4.177444], [4.079575, 1.266075, 3.779556], [1.547425, 4.360925, 4.177444], [4.360925, 4.079575, 3.779556], [-0.281322, 0.0, 5.96775], [3.094822, 2.8135, 5.96775], [0.0, 0.0, 0.0], [2.8135, 2.8135, 0.0], [0.0, 0.0, 3.9785], [2.8135, 2.8135, 3.9785], [2.8135, 0.0, 1.98925], [0.0, 2.8135, 1.98925], [2.8135, 0.0, 5.96775], [0.0, 2.8135, 5.96775]]}, "structure_after_relaxing_A": {"symbols": ["O", "O", "O", "O", "O", "O", "O", "O", "O", "O", "O", "O", "Hf", "Ti", "Ti", "Ti", "Pb", "Pb", "Pb", "Pb"], "cell": [[5.627, 0.0, 0.0], [0.0, 5.627, 0.0], [0.002842, -0.023835, 7.98154]], "positions": [[1.248949, 1.627693, 7.887752], [3.975105, 1.245783, 0.103112], [1.654737, 4.357382, 7.878428], [4.380893, 3.975472, 0.093788], [0.150415, -0.020597, 2.061173], [2.669803, 2.826405, 2.014811], [1.447405, 1.357606, 4.079547], [4.25915, 1.434729, 3.885592], [1.370692, 4.168436, 4.095947], [4.182437, 4.245559, 3.901992], [5.479427, -0.003238, 5.920367], [2.960039, 2.77676, 5.966728], [-0.0, -0.0, -0.0], [2.8135, 2.8135, -0.0], [0.001421, -0.011918, 3.99077], [2.814921, 2.801582, 3.99077], [2.809032, -0.021255, 2.055661], [0.018607, 2.807134, 2.055517], [2.82081, -0.00258, 5.925878], [-0.015765, 2.796031, 5.926023]]}}], "superlattice": {"thicknesses_A": {"BaHf₀.₂₅Ti₀.₇₅O₃": 22.5, "PbHf₀.₂₅Ti₀.₇₅O₃": 25.9}, "atoms_held": [1, 3, 6, 8, 11, 14, 17, 20, 23, 26, 29, 31, 34, 36, 39, 42, 45, 48, 51, 53, 56, 59, 63, 66, 70, 73, 76, 79, 82, 85, 89, 92, 95, 98, 102, 105, 108, 111, 115, 118], "structure_before_relaxing_A": {"symbols": ["O", "O", "O", "O", "O", "O", "O", "O", "O", "O", "O", "O", "O", "O", "O", "O", "O", "O", "O", "O", "O", "O", "O", "O", "O", "O", "O", "O", "O", "O", "O", "O", "O", "Hf", "Hf", "Hf", "Ti", "Ti", "Ti", "Ti", "Ti", "Ti", "Ti", "Ti", "Ba", "Ba", "Ba", "Ba", "Ba", "Ba", "Ba", "Ba", "Ba", "Ba", "Ba", "O", "O", "O", "O", "O", "O", "O", "O", "O", "O", "O", "O", "O", "O", "O", "O", "O", "O", "O", "O", "O", "O", "O", "O", "O", "O", "O", "O", "O", "O", "O", "O", "O", "O", "O", "O", "O", "O", "O", "Hf", "Hf", "Hf", "Ti", "Ti", "Ti", "Ti", "Ti", "Ti", "Ti", "Ti", "Ti", "Ti", "Pb", "Pb", "Pb", "Pb", "Pb", "Pb", "Pb", "Pb", "Pb", "Pb", "Pb", "Pb", "Pb"], "cell": [[5.627, 0.0, 0.0], [0.0, 5.627, 0.0], [0.00922, -0.077434, 48.40035]], "positions": [[1.449123, 1.449091, -3e-06], [1.449117, 1.449102, 8.167395], [1.449111, 1.449113, 16.334793], [4.177905, 1.449136, 8.167394], [4.177899, 1.449147, 16.334792], [1.449089, 4.177875, 4e-06], [1.449083, 4.177886, 8.167402], [1.449077, 4.177897, 16.3348], [4.177871, 4.17792, 8.167401], [4.177865, 4.177931, 16.334799], [5.627, 4e-06, 2.103672], [5.626994, 1.5e-05, 10.27107], [5.626988, 2.6e-05, 18.438468], [2.813499, 2.813499, 2.07571], [2.813493, 2.81351, 10.243108], [2.813487, 2.813521, 18.410506], [1.40577, 1.405807, 4.0837], [1.405764, 1.405818, 12.251098], [1.405758, 1.405829, 20.418496], [4.221194, 1.405776, 4.083703], [4.221188, 1.405787, 12.251101], [4.221182, 1.405798, 20.418499], [1.405801, 4.221235, 4.083695], [1.405795, 4.221246, 12.251093], [1.405789, 4.221257, 20.418491], [4.221224, 4.221204, 4.083698], [4.221218, 4.221215, 12.251096], [4.221212, 4.221226, 20.418494], [5.626994, 7e-06, 6.063726], [5.626988, 1.8e-05, 14.231124], [2.813495, 2.813512, 6.091688], [2.813489, 2.813523, 14.259086], [2.813483, 2.813534, 22.426484], [-0.0, -0.0, 0.0], [5.626994, 1.1e-05, 8.167398], [5.626988, 2.2e-05, 16.334796], [2.813494, 2.813511, 8.167398], [2.813488, 2.813522, 16.334796], [5.626997, 6e-06, 4.083699], [5.626991, 1.7e-05, 12.251097], [5.626985, 2.8e-05, 20.418495], [2.813497, 2.813506, 4.083699], [2.813491, 2.813517, 12.251097], [2.813485, 2.813528, 20.418495], [2.813502, -3e-06, 2.083367], [2.813496, 8e-06, 10.250765], [2.81349, 1.9e-05, 18.418163], [5.626997, 2.813497, 2.08337], [5.626991, 2.813508, 10.250768], [5.626985, 2.813519, 18.418166], [2.813493, 1.4e-05, 6.084031], [2.813487, 2.5e-05, 14.251429], [5.626998, 2.813514, 6.084028], [5.626992, 2.813525, 14.251426], [5.626986, 2.813536, 22.418824], [1.246801, 1.6456, 24.361942], [1.249643, 1.621765, 32.343482], [1.252485, 1.59793, 40.325022], [3.975799, 1.239855, 24.558842], [3.978641, 1.21602, 32.540382], [3.981483, 1.192185, 40.521922], [3.975105, 1.245783, 0.103112], [1.652589, 4.375289, 24.352618], [1.655431, 4.351454, 32.334158], [1.658273, 4.327619, 40.315698], [4.381587, 3.969544, 24.549518], [4.384429, 3.945709, 32.531058], [4.387271, 3.921874, 40.512598], [4.380893, 3.975472, 0.093788], [0.151109, -0.026525, 26.516903], [0.153951, -0.05036, 34.498443], [0.156793, 5.552805, 42.479983], [2.670497, 2.820477, 26.470541], [2.673339, 2.796642, 34.452081], [2.676181, 2.772807, 42.433621], [1.448099, 1.351678, 28.535277], [1.450941, 1.327843, 36.516817], [1.453783, 1.304008, 44.498357], [4.259844, 1.428801, 28.341322], [4.262686, 1.404966, 36.322862], [4.265528, 1.381131, 44.304402], [1.371386, 4.162508, 28.551677], [1.374228, 4.138673, 36.533217], [1.37707, 4.114838, 44.514757], [4.183131, 4.239631, 28.357722], [4.185973, 4.215796, 36.339262], [4.188815, 4.191961, 44.320802], [5.477279, 0.014669, 22.394557], [5.480121, -0.009166, 30.376097], [5.482963, -0.033001, 38.357637], [5.485805, -0.056836, 46.339177], [2.960733, 2.770832, 30.422458], [2.963575, 2.746997, 38.403998], [2.966417, 2.723162, 46.385538], [5.627694, -0.005928, 24.45573], [5.630536, -0.029763, 32.43727], [5.633378, -0.053598, 40.41881], [2.814194, 2.807572, 24.45573], [2.817036, 2.783737, 32.43727], [2.819878, 2.759902, 40.41881], [2.8135, 2.8135, 0.0], [5.629115, -0.017846, 28.4465], [5.631957, -0.041681, 36.42804], [5.634799, -0.065516, 44.40958], [2.815615, 2.795654, 28.4465], [2.818457, 2.771819, 36.42804], [2.821299, 2.747984, 44.40958], [2.809726, -0.027183, 26.511391], [2.812568, -0.051018, 34.492931], [2.81541, 5.552147, 42.474471], [0.019301, 2.801206, 26.511247], [0.022143, 2.777371, 34.492787], [0.024985, 2.753536, 42.474327], [2.818662, 0.015327, 22.400068], [2.821504, -0.008508, 30.381608], [2.824346, -0.032343, 38.363148], [2.827188, -0.056178, 46.344688], [5.611929, 2.790103, 30.381753], [5.614771, 2.766268, 38.363293], [5.617613, 2.742433, 46.344833]]}, "structure_after_relaxing_A": {"symbols": ["O", "O", "O", "O", "O", "O", "O", "O", "O", "O", "O", "O", "O", "O", "O", "O", "O", "O", "O", "O", "O", "O", "O", "O", "O", "O", "O", "O", "O", "O", "O", "O", "O", "Hf", "Hf", "Hf", "Ti", "Ti", "Ti", "Ti", "Ti", "Ti", "Ti", "Ti", "Ba", "Ba", "Ba", "Ba", "Ba", "Ba", "Ba", "Ba", "Ba", "Ba", "Ba", "O", "O", "O", "O", "O", "O", "O", "O", "O", "O", "O", "O", "O", "O", "O", "O", "O", "O", "O", "O", "O", "O", "O", "O", "O", "O", "O", "O", "O", "O", "O", "O", "O", "O", "O", "O", "O", "O", "O", "Hf", "Hf", "Hf", "Ti", "Ti", "Ti", "Ti", "Ti", "Ti", "Ti", "Ti", "Ti", "Ti", "Pb", "Pb", "Pb", "Pb", "Pb", "Pb", "Pb", "Pb", "Pb", "Pb", "Pb", "Pb", "Pb"], "cell": [[5.627, 0.0, 0.0], [0.0, 5.627, 0.0], [0.00922, -0.077434, 48.40035]], "positions": [[1.483468, 1.340869, 48.403236], [1.449117, 1.449102, 8.167395], [1.448404, 1.448954, 16.325774], [4.177905, 1.449136, 8.167394], [4.177499, 1.447844, 16.325436], [1.452526, 4.165775, 0.051349], [1.449083, 4.177886, 8.167402], [1.450291, 4.176753, 16.325078], [4.177871, 4.17792, 8.167401], [4.178551, 4.174702, 16.328046], [5.631603, -0.017825, 2.123526], [5.626994, 1.5e-05, 10.27107], [5.615298, 0.000416, 18.423591], [2.806088, 2.806549, 2.076484], [2.813493, 2.81351, 10.243108], [2.800312, 2.811242, 18.396023], [1.393004, 1.362727, 4.095496], [1.405764, 1.405818, 12.251098], [1.366084, 1.410518, 20.402054], [4.235435, 1.363316, 4.094317], [4.221188, 1.405787, 12.251101], [4.177925, 1.4357, 20.380991], [1.422931, 4.172427, 4.099419], [1.405795, 4.221246, 12.251093], [1.355853, 4.245268, 20.404642], [4.201505, 4.17358, 4.093438], [4.221218, 4.221215, 12.251096], [4.15965, 4.228906, 20.40266], [5.625699, -0.016004, 6.072762], [5.626988, 1.8e-05, 14.231124], [2.813517, 2.803277, 6.103154], [2.813489, 2.813523, 14.259086], [2.838034, 2.897372, 22.401967], [-0.011438, 0.033822, 0.002039], [5.626994, 1.1e-05, 8.167398], [5.630567, -0.002104, 16.332086], [2.813494, 2.813511, 8.167398], [2.816374, 2.809472, 16.316664], [5.624879, 0.09655, 4.08397], [5.626991, 1.7e-05, 12.251097], [5.731369, -0.021837, 20.410382], [2.80882, 2.908875, 4.108708], [2.813491, 2.813517, 12.251097], [2.900527, 2.7532, 20.38221], [2.810939, 0.027923, 2.086095], [2.813496, 8e-06, 10.250765], [2.832788, -0.017376, 18.405552], [5.61809, 2.834283, 2.085319], [5.626991, 2.813508, 10.250768], [5.643627, 2.810078, 18.395601], [2.812592, 0.018522, 6.095731], [2.813487, 2.5e-05, 14.251429], [5.62523, 2.829455, 6.095718], [5.626992, 2.813525, 14.251426], [5.666821, 2.77989, 22.393673], [1.484435, 1.438615, 24.403844], [1.249643, 1.621765, 32.343482], [1.31609, 1.523449, 40.346957], [4.2791, 1.565057, 24.477745], [3.978641, 1.21602, 32.540382], [3.995321, 1.173165, 40.468639], [4.163265, 1.416546, 0.051737], [1.408529, 4.154044, 24.422956], [1.655431, 4.351454, 32.334158], [1.626527, 4.263928, 40.310626], [4.077648, 4.307064, 24.445301], [4.384429, 3.945709, 32.531058], [4.399929, 3.895602, 40.463739], [4.220743, 4.128801, 0.029689], [0.053634, 0.116427, 26.510794], [0.153951, -0.05036, 34.498443], [0.053564, 5.436568, 42.484438], [2.750703, 2.90913, 26.468128], [2.673339, 2.796642, 34.452081], [2.81965, 2.658004, 42.437233], [1.398388, 1.495854, 28.488145], [1.450941, 1.327843, 36.516817], [1.43191, 1.266479, 44.451717], [4.249708, 1.489654, 28.390729], [4.262686, 1.404966, 36.322862], [4.214509, 1.229291, 44.387029], [1.415144, 4.295391, 28.491429], [1.374228, 4.138673, 36.533217], [1.416711, 4.093076, 44.447576], [4.205226, 4.296241, 28.380309], [4.185973, 4.215796, 36.339262], [4.272325, 4.026969, 44.397779], [5.519111, -0.003753, 22.350777], [5.540623, 0.093122, 30.369229], [5.482963, -0.033001, 38.357637], [5.613126, -0.186483, 46.346109], [2.910749, 2.887033, 30.420389], [2.963575, 2.746997, 38.403998], [2.906993, 2.642069, 46.385194], [5.656518, -0.034966, 24.446662], [5.630536, -0.029763, 32.43727], [5.626687, -0.029065, 40.418296], [2.831841, 2.733926, 24.424976], [2.817036, 2.783737, 32.43727], [2.807721, 2.798003, 40.389555], [2.78859, 2.862649, 0.062969], [5.629553, -0.141792, 28.438365], [5.631957, -0.041681, 36.42804], [5.626805, 0.055942, 44.416122], [2.850109, 2.656753, 28.438101], [2.818457, 2.771819, 36.42804], [2.755432, 2.896612, 44.420564], [2.843105, -0.303772, 26.447493], [2.812568, -0.051018, 34.492931], [2.801326, 5.838065, 42.459011], [0.083297, 2.594229, 26.517339], [0.022143, 2.777371, 34.492787], [-0.13773, 2.9373, 42.480456], [2.943766, -0.234373, 22.370006], [2.817464, -0.235135, 30.374594], [2.824346, -0.032343, 38.363148], [2.772261, 0.227787, 46.379178], [5.66824, 2.628043, 30.380166], [5.614771, 2.766268, 38.363293], [5.450902, 2.942813, 46.358494]]}}, "run_times": ["r²SCAN relaxation of a strained layer in the DFT code, 4 runs (20 atoms): 52 to 153 s each on 16 vCPUs (AMD EPYC, Intel Xeon).", "r²SCAN bands and permittivity of a strained layer in the DFT code, 2 runs (20 atoms): 71 to 207 s each on 16 vCPUs (Intel Xeon).", "r²SCAN, HSE06, dielectric-dependent hybrid and spin–orbit levels of a strained layer in the DFT code, 2 runs (20 atoms): 87 to 261 s each on 16 vCPUs (AMD EPYC, Intel Xeon).", "r²SCAN relaxation of the superlattice (120 atoms): 548 s on 16 vCPUs (Intel Xeon)."]}